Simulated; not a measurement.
{"reaction": "[Cu(C₅HF₆O₂)(H₂O)₄]⁺ + e⁻ ⇌ [Cu(C₅HF₆O₂)(H₂O)₂] + 2 H₂O", "what": "Reduction of Cu(II) with 1 × hexafluoroacetylacetonate, at a net charge of +1, to Cu(I), with no proton", "ligand": {"name": "hexafluoroacetylacetonate", "as_a_neutral_molecule": "C₅H₂F₆O₂", "SMILES_without_its_movable_protons,_and_with_its_donors_numbered": "FC(F)(F)C(=[O:1])[CH-:3]C(C(F)(F)F)=[O:2]"}, "about": "An equilibrium in water at 25 °C and infinite dilution, of the sort that decides what wet etches, cleans and polishes dissolve and keep in solution. A complex here has one central atom, and is given in its lowest form found, with whatever number of bound waters that has. Ions and ligands are crossed to fill series, so many of these species would really precipitate, polymerise or react further, or form too slowly to be seen, and none of that is considered.", "series": ["Reduction of M(II) with 1 × hexafluoroacetylacetonate, at a net charge of +1, to M(I), with no proton", "Reduction of Cu(II) with 1 × L, at a net charge of +1, to Cu(I), with no proton", "Reduction of Cu(II) with n × hexafluoroacetylacetonate, at a net charge of +2 − n, to Cu(I), with no proton", "Reduction of Cu(II) with 1 × hexafluoroacetylacetonate, at a net charge of q, to Cu(I), with no proton"], "method": {"solvent": "There are two models of the water, both inside a continuum. The fuller one gives each solute 12 explicit outer waters, beyond any that are bound to its centre. The other has no outer waters. The continuum has no hydrogen bonds, and hydrates small or highly charged ions too weakly, so without outer waters a reaction that neutralises charge is often too favourable by many powers of ten.", "structures": "The learned potential OrbMol-v2, with a cheap continuum and corrections from DFT, searched the number of bound waters, the donors, the protons' places, the shape and the conformation. The lowest forms were then relaxed in B3LYP-D4 by PySCF, in C-PCM water with SMD's radii, with def2-SVP on H to F, def2-TZVP on heavier atoms (less the main groups' f functions), and diffuse functions on N, chalcogens and halogens. They were ranked by their free energy in ωB97M-V, the main method, less 8 kJ/mol for each bound water, which is our estimate of its gain from outer waters. The lowest was given outer waters, as were any close second and any likely form with one or two more bound waters, which may last only among outer ones. The lowest of those was then taken, by that method and the potential's vibrations, or by DFT's own where those were in doubt. It's used in every method. The model with no outer waters uses the form from which that cluster was begun, which needn't be its own lowest. Except under its clusters, a species is described below as it is with no outer waters.", "outer_waters": "The learned potential searched about 250 arrangements of the outer waters on that form, and B3LYP-D4 relaxed the whole of the likeliest cluster in which the solute keeps its protons and ligands. Its vibrations are from one-sided differences of DFT's forces, less the potential's estimate of their anharmonic error. A solute X has the chemical potential of X(H₂O)₁₂, less that of (H₂O)₁₂ at a twelfth of the liquid's concentration. One minimum so stands for the liquid's many arrangements. Bound waters may come off as it relaxes, which leaves more than 12 outer ones, and those further ones are subtracted at water's own chemical potential. The solute's conformation isn't searched again among the waters, so it may keep an inner hydrogen bond that they would really open. A free ligand, or an ion with only water's ligands, usually has the mean of two or three independent searches. Any CCSD(T) value with outer waters is ωB97M-V's, plus what CCSD(T) changes in the reaction without them, in which each proton is for this counted as H₃O⁺ less H₂O. There is none if a species has another form among the waters.", "free_energies": "All methods share the terms for nuclear motion: a rigid rotor with B3LYP-D4's unscaled harmonic vibrations, from differences of its forces, with Grimme's free-rotor entropy for modes under about 100 cm⁻¹. Small imaginary wavenumbers, which waters' nearly free turns often give, count as real. The terms include the spin's multiplicity and the symmetry number, which for a complex and its clusters is that of its donors on the nearest ideal polyhedron, halved if it's chiral and its ligand isn't. A linear complex has the whole molecule's, if that is larger. Other forms, conformers and orbital degeneracy aren't counted. Solutes are at 1 mol/L, and water is the pure liquid.", "energies": "Final energies are single points by PySCF, in the def2-TZVPD basis with density fitting, in SMD's continuum of water at 25 °C, with SMD18's radii for Br and I and at least 2 Å for each metal. Elements past Kr have def2's scalar-relativistic core potentials, and there is no other relativity, no spin–orbit coupling and no counterpoise correction. The second continuum is C-PCM, with 1.2 times the van der Waals radii (1.32 Å for H, and at least 2.4 Å for metals) and no surface tensions. The values in a vacuum are on the same structures. There most ions with two or more negative charges don't bind their last electrons, which only the basis holds in. ωB97M-V was repeated in def2-QZVPPD, as a check of the basis. Psi4 repeated ωB97M-V as a second code, with PCMSolver's IEF-PCM on the same spheres, in the median of five tilings. It began from PySCF's orbitals in a small basis, and took from PySCF SMD's surface tensions and any core potentials' integrals. Open shells are unrestricted. Several fillings of the centre's open shell were tried where its levels lie close.", "water": "With outer waters, a water molecule's chemical potential is the step from (H₂O)₁₂ to (H₂O)₁₃, by the means of about 16 searches of each. Without them, it's that of one molecule in the continuum, at 55.34 mol/L.", "protons": "With outer waters, the proton's chemical potential is calculated, as the step from (H₂O)₁₂ to H⁺(H₂O)₁₂. Without them it isn't calculated: its hydration free energy is −1112.5 kJ/mol, which Tissandier and colleagues derived from measurements (as given by Kelly, Cramer and Truhlar, J. Phys. Chem. B 111, 408).", "electrons": "The electron is at the standard hydrogen electrode, with H₂ gas at 1 bar calculated in the same method.", "properties": "Charges, spins and Wiberg's bond orders are of ωB97M-V's orbitals in SMD, in intrinsic atomic orbitals that are built on the free atoms' Hartree–Fock orbitals. The frontier levels are that calculation's too, where the lowest empty one is often a diffuse state, and the dipole is about the centre of mass.", "tests": "Of 464 species that were searched again with twice the starts, 13 came out over 14 kJ/mol lower with outer waters, which is 2.5 powers of ten in a constant, and 13 as much higher. The largest fall was 25 kJ/mol. Of 925 searches of outer waters on ions that had several, 1 ended over 25 kJ/mol above their middle one, or the lower of two. Such a stray is left out, but wouldn't be noticed in a complex with a ligand, which nearly always has only one. In 189 reactions with no outer waters, ωB97M-V/def2-QZVPPD was 2.9 kJ/mol from the main method on average (4.2% of their free energies' mean size). In 189 reactions with no outer waters, ωB97M-V by Psi4 was 0.9 kJ/mol from the main method on average (1.3% of their free energies' mean size).", "runs": "The runs below include those on rival forms, whose warnings needn't apply to the forms that are used."}, "results": [{"model": "with 12 outer waters", "equation": "[Cu(C₅HF₆O₂)(H₂O)₄]⁺ + e⁻ ⇌ [Cu(C₅HF₆O₂)(H₂O)₂] + 2 H₂O", "known_error": "Against 76 potentials that were measured, or follow from measured constants, ωB97M-V's values with 12 outer waters were 0.20 V off on average (34% of their mean size), with a mean error of +0.12. The other methods' average misses were: PBE0-D3(BJ) 0.19, r²SCAN-D4 0.31, CCSD(T) 0.08 (on 12). Between like-charged cases that differ only in the ion or the ligand, the 104 changes were off by 35% of their measured mean size, and 96% of the 83 of 0.2 V or more had the right sign. Within one oxidation state, the 46 changes were off by 14% of their measured mean size, and 100% of the 35 of 0.2 V or more had the right sign. The check of ωB97M-V, whose marks were 0.3 V, 50% and 85%, was passed. For the 4 with this case's charges, the mean error was +0.19. For the 12 with this ion, the mean error was −0.09, with a standard deviation of 0.09. Too few have this ligand to give an error for those.", "scatter": "Independent searches of one solute's outer waters scatter by about 6 kJ/mol, which here is a standard deviation of about 0.08 in the value.", "standard potential against the hydrogen electrode, in V": {"ωB97M-V": 0.07, "PBE0-D3(BJ)": 0.15, "r²SCAN-D4": -0.04}, "agreement": "The 3 methods differ in sign, and span 0.19. They share the structures and the model of the water, whose errors aren't in that spread."}, {"model": "with no outer waters", "equation": "[Cu(C₅HF₆O₂)(H₂O)₄]⁺ + e⁻ ⇌ [Cu(C₅HF₆O₂)(H₂O)₂] + 2 H₂O", "known_error": "Against 76 potentials that were measured, or follow from measured constants, ωB97M-V's values with no outer waters were 0.47 V off on average (83% of their mean size), with a mean error of +0.43. The other methods' average misses were: PBE0-D3(BJ) 0.36, r²SCAN-D4 0.27, LC-ωPBE-D3(BJ) 0.44, CCSD(T) 0.29 (on 12). Between like-charged cases that differ only in the ion or the ligand, the 104 changes were off by 29% of their measured mean size, and 99% of the 83 of 0.2 V or more had the right sign. Within one oxidation state, the 46 changes were off by 18% of their measured mean size, and 100% of the 35 of 0.2 V or more had the right sign. The check of ωB97M-V, whose marks were 0.3 V, 50% and 85%, was missed. For the 4 with this case's charges, the mean error was +0.48. For the 12 with this ion, the mean error was +0.38, with a standard deviation of 0.18. Too few have this ligand to give an error for those.", "standard potential against the hydrogen electrode, in V": {"ωB97M-V": 0.47, "PBE0-D3(BJ)": 0.29, "r²SCAN-D4": 0.09, "LC-ωPBE-D3(BJ)": 0.52}, "agreement": "The 4 methods agree in sign, and span 0.43, or 91% of ωB97M-V's value. They share the structures and the model of the water, whose errors aren't in that spread.", "in_another_continuum": {"ωB97M-V in C-PCM": 0.57}, "repeats": {"ωB97M-V": 0.47, "ωB97M-V/def2-QZVPPD": 0.403, "ωB97M-V by Psi4": 0.483}}], "free_energy's_parts_kJ_per_mol, with H₂ as the reductant": {"ωB97M-V energy in a vacuum": 971.4, "ωB97M-V SMD solvation": 180.6, "the protons' cited hydration": -1112.5, "B3LYP-D4 nuclear motion, with spin and symmetry": -84.9, "total with no outer waters": -45.4, "ωB97M-V change to the model with outer waters": 38.3, "total with 12 outer waters": -7.1}, "species": [{"species": "[Cu(C₅HF₆O₂)(H₂O)₄]⁺", "spin": "doublet", "spins_tried": ["doublet"], "ωB97M-V_⟨S²⟩": 0.752, "coordination_number": 6, "shape": "octahedral", "opposite_each_other": ["H₂O and H₂O", "H₂O and carbonyl O of C₅HF₆O₂", "H₂O and carbonyl O of C₅HF₆O₂"], "bonds_to_the_centre": [{"donor": "carbonyl O of C₅HF₆O₂", "B3LYP-D4_lengths_Å": [1.97, 1.973], "ωB97M-V_bond_orders": [0.21, 0.21]}, {"donor": "H₂O", "B3LYP-D4_lengths_Å": [2.035, 2.04, 2.347, 2.353], "ωB97M-V_bond_orders": [0.16, 0.16, 0.07, 0.07]}], "ωB97M-V_charges_e": {"Cu": 1.45, "C₅HF₆O₂": -0.72, "H₂O, on average": 0.07}, "ωB97M-V_spin_on_the_centre": 0.78, "most_positive_proton": {"on": "O", "ωB97M-V_charge_e": 0.441, "B3LYP-D4_bond_length_Å": 0.972}, "ωB97M-V_levels_eV": {"highest filled": -9.733, "lowest empty": -0.89}, "ωB97M-V_dipole_D": 16.03, "ωB97M-V_SMD_solvation_energy_kJ_per_mol": -306.3, "B3LYP-D4_zero_point_energy_kJ_per_mol": 427.4, "symmetry_number": 2, "searched": {"relaxations by the learned potential": 220, "constitutions ranked by DFT": 24, "forms that DFT began to relax": 9}, "other_forms": [{"form": "[Cu(C₅HF₆O₂)(H₂O)₃]⁺", "spin": "doublet", "shape": "square pyramidal", "donors": {"carbonyl O of C₅HF₆O₂": 2, "H₂O": 3}, "free_energy_above_it_with_no_outer_waters_kJ_per_mol": {"ωB97M-V": 4.2, "PBE0-D3(BJ)": 1.0, "r²SCAN-D4": 3.5, "LC-ωPBE-D3(BJ)": -1.6}}, {"form": "[Cu(C₅HF₆O₂)(H₂O)₂]⁺", "spin": "doublet", "shape": "square planar", "donors": {"carbonyl O of C₅HF₆O₂": 2, "H₂O": 2}, "free_energy_above_it_with_no_outer_waters_kJ_per_mol": {"ωB97M-V": 16.7, "PBE0-D3(BJ)": 10.4, "r²SCAN-D4": 16.7, "LC-ωPBE-D3(BJ)": 6.2}}], "B3LYP-D4_harmonic_wavenumbers_cm⁻¹": "96i 30 36 40 42 64 70 88 93 96 100 103 108 116 124 133 158 162 167 176 201 218 244 251 273 274 307 318 325 351 357 372 388 401 492 508 511 512 527 528 589 592 648 660 678 743 744 776 822 829 968 1101 1105 1107 1149 1172 1179 1248 1358 1482 1571 1579 1580 1581 1588 1681 3265 3735 3737 3763 3764 3807 3810 3840 3842", "B3LYP-D4_atoms_Å": "Cu 0.000 0.000 0.000; F -2.636 -2.436 -2.909; C -3.012 -1.152 -2.782; F -4.081 -1.123 -1.965; F -3.407 -0.719 -3.986; C -1.861 -0.316 -2.176; O -1.459 -0.773 -1.075; C -1.407 0.812 -2.867; C -0.381 1.615 -2.357; C 0.050 2.870 -3.150; F -0.252 3.978 -2.447; F 1.379 2.865 -3.347; F -0.541 2.972 -4.347; O 0.267 1.470 -1.288; H -1.866 1.076 -3.816; O -0.204 -1.554 1.298; O 1.582 -1.263 -1.200; O 1.468 0.732 1.213; O -1.480 1.379 1.190; H -2.333 1.444 0.732; H 2.349 -0.747 -1.493; H -1.084 -1.967 1.263; H 2.329 0.317 1.032; H 1.961 -2.002 -0.698; H 1.613 1.686 1.092; H -0.067 -1.306 2.228; H -1.702 1.031 2.068", "its_clusters_with_outer_waters": [{"hydrogen_bonds_given_to_the_outer_waters": 8, "hydrogen_bonds_taken_from_them": 2, "ωB97M-V_charge_on_them_e": 0.43, "B3LYP-D4_bonds_to_the_centre_Å": {"carbonyl O of C₅HF₆O₂": [1.978, 1.993], "H₂O": [1.993, 2.004, 2.39, 2.42]}, "ωB97M-V_chemical_potential_less_that_with_no_outer_waters_kJ_per_mol": -13.9}], "the_first_cluster's_B3LYP-D4_atoms_Å": "Cu 0.000 0.000 0.000; F -2.910 -1.881 -3.134; C -3.273 -0.669 -2.675; F -4.223 -0.859 -1.742; F -3.828 0.004 -3.692; C -2.051 0.045 -2.053; O -1.594 -0.564 -1.056; C -1.595 1.238 -2.629; C -0.498 1.928 -2.099; C -0.083 3.272 -2.737; F -0.214 4.263 -1.835; F 1.208 3.234 -3.109; F -0.810 3.602 -3.812; O 0.228 1.613 -1.122; H -2.111 1.643 -3.495; O -0.236 -1.584 1.205; O 1.236 -1.397 -1.495; O 1.571 0.527 1.106; O -1.554 1.221 1.396; H -2.120 1.838 0.875; H 2.156 -1.073 -1.637; H -1.140 -1.992 1.133; H 2.435 0.046 1.026; H 1.340 -2.231 -0.997; H 1.758 1.497 1.187; H 0.398 -2.310 0.937; H -2.164 0.617 1.870; O 2.081 -2.131 4.576; H 1.265 -1.610 4.368; H 1.793 -2.812 5.202; O -3.029 3.003 -0.086; H -3.180 2.664 -0.983; H -3.916 3.183 0.261; O 1.308 -3.576 0.395; H 1.999 -3.577 1.099; H 0.619 -4.232 0.652; O -2.870 -0.660 3.048; H -2.024 -0.719 3.549; H -3.554 -0.441 3.698; O -0.034 2.130 3.423; H -0.663 1.902 2.688; H -0.546 2.660 4.052; O 3.206 -3.104 2.310; H 2.797 -2.800 3.164; H 3.904 -3.731 2.556; O 1.828 3.147 1.672; H 1.378 3.713 1.026; H 1.157 2.975 2.376; O -0.160 -0.720 3.821; H -0.010 0.249 3.806; H -0.098 -0.998 2.877; O -2.688 -2.701 1.244; H -3.196 -2.469 0.451; H -2.948 -2.041 1.933; O -0.984 -4.996 1.039; H -1.611 -4.256 1.184; H -1.009 -5.509 1.860; O 3.912 -0.817 1.024; H 3.734 -1.677 1.487; H 4.606 -0.379 1.538; O 3.860 -0.549 -1.715; H 3.996 -0.629 -0.742; H 3.930 0.400 -1.900"}, {"species": "[Cu(C₅HF₆O₂)(H₂O)₂]", "spin": "singlet", "coordination_number": 4, "shape": "distorted tetrahedral", "bonds_to_the_centre": [{"donor": "carbonyl O of C₅HF₆O₂", "B3LYP-D4_lengths_Å": [2.065, 2.082], "ωB97M-V_bond_orders": [0.13, 0.12]}, {"donor": "H₂O", "B3LYP-D4_lengths_Å": [2.098, 2.214], "ωB97M-V_bond_orders": [0.12, 0.09]}], "ωB97M-V_charges_e": {"Cu": 0.76, "C₅HF₆O₂": -0.87, "H₂O, on average": 0.06}, "most_positive_proton": {"on": "O", "ωB97M-V_charge_e": 0.432, "B3LYP-D4_bond_length_Å": 0.971}, "ωB97M-V_levels_eV": {"highest filled": -8.23, "lowest empty": -0.005}, "ωB97M-V_dipole_D": 7.78, "ωB97M-V_SMD_solvation_energy_kJ_per_mol": -64.1, "B3LYP-D4_zero_point_energy_kJ_per_mol": 294.4, "symmetry_number": 2, "searched": {"relaxations by the learned potential": 220, "constitutions ranked by DFT": 18, "forms that DFT began to relax": 9}, "other_forms": [{"form": "[Cu(C₅HF₆O₂)(H₂O)]", "spin": "singlet", "shape": "T-shaped", "donors": {"carbonyl O of C₅HF₆O₂": 2, "H₂O": 1}, "free_energy_above_it_with_no_outer_waters_kJ_per_mol": {"ωB97M-V": -6.4, "PBE0-D3(BJ)": -7.0, "r²SCAN-D4": -3.0, "LC-ωPBE-D3(BJ)": -9.9}}, {"form": "[Cu(C₅HF₆O₂)(H₂O)₃]", "spin": "singlet", "shape": "seesaw", "donors": {"carbonyl O of C₅HF₆O₂": 1, "H₂O": 3}, "free_energy_above_it_with_no_outer_waters_kJ_per_mol": {"ωB97M-V": 22.6, "PBE0-D3(BJ)": 21.5, "r²SCAN-D4": 21.3, "LC-ωPBE-D3(BJ)": 26.2}}], "B3LYP-D4_harmonic_wavenumbers_cm⁻¹": "7 14 29 36 48 56 58 63 81 88 108 112 131 138 213 247 248 261 291 312 337 340 358 394 436 457 475 507 511 524 573 581 667 737 739 771 810 815 955 1081 1087 1091 1139 1163 1173 1251 1334 1514 1569 1581 1585 1672 3258 3759 3763 3829 3838", "B3LYP-D4_atoms_Å": "Cu 0.000 0.000 0.000; F 3.303 -1.432 4.008; C 2.428 -1.883 3.094; F 3.072 -2.799 2.341; F 1.453 -2.536 3.759; C 1.819 -0.778 2.197; O 0.993 -1.220 1.364; C 2.248 0.543 2.411; C 1.789 1.643 1.668; C 2.394 3.031 1.998; F 3.166 3.047 3.096; F 3.153 3.463 0.967; F 1.419 3.942 2.179; O 0.953 1.679 0.734; H 2.981 0.723 3.192; O 0.737 -0.568 -2.009; O -2.043 -0.120 -0.461; H 1.679 -0.368 -2.130; H -2.593 0.510 0.032; H -2.432 -0.989 -0.273; H 0.291 -0.081 -2.720", "forms_compared_with_outer_waters": {"about": "Each is from its own search, and as DFT left it. Their free energies are by ωB97M-V and the learned potential's vibrations, and are unsure by about 10 kJ/mol. ", "forms": [{"form": "[Cu(C₅HF₆O₂)(H₂O)₂]", "spin": "singlet", "shape": "tetrahedral", "donors": {"carbonyl O of C₅HF₆O₂": 2, "H₂O": 2}, "free_energy_kJ_per_mol": 0}, {"form": "[Cu(C₅HF₆O₂)(H₂O)]", "spin": "singlet", "shape": "trigonal planar", "donors": {"carbonyl O of C₅HF₆O₂": 2, "H₂O": 1}, "free_energy_kJ_per_mol": 8}]}, "its_clusters_with_outer_waters": [{"hydrogen_bonds_given_to_the_outer_waters": 3, "hydrogen_bonds_taken_from_them": 4, "ωB97M-V_charge_on_them_e": 0.01, "B3LYP-D4_bonds_to_the_centre_Å": {"carbonyl O of C₅HF₆O₂": [2.045, 2.108], "H₂O": [2.123, 2.168]}, "ωB97M-V_chemical_potential_less_that_with_no_outer_waters_kJ_per_mol": -0.8}], "the_first_cluster's_B3LYP-D4_atoms_Å": "Cu 0.000 0.000 0.000; F 0.992 -0.272 5.276; C 0.666 -0.962 4.172; F 1.633 -1.881 3.971; F -0.471 -1.635 4.436; C 0.497 -0.083 2.912; O 0.094 -0.726 1.910; C 0.834 1.274 3.005; C 0.815 2.153 1.909; C 1.341 3.591 2.130; F 1.535 3.910 3.420; F 2.521 3.752 1.494; F 0.486 4.494 1.615; O 0.461 1.924 0.728; H 1.174 1.655 3.963; O 1.210 -0.490 -1.674; O -1.896 -0.238 -1.023; H 2.104 -0.061 -1.615; H -2.630 0.226 -0.592; H -2.121 -1.213 -0.976; H 0.745 -0.075 -2.433; O 3.250 -3.235 0.708; H 4.069 -3.624 0.366; H 2.608 -3.254 -0.047; O -0.770 -3.921 -2.906; H 0.023 -3.703 -2.360; H -0.710 -3.336 -3.677; O 3.418 -0.476 1.196; H 3.528 -0.041 0.324; H 3.399 -1.442 1.019; O 3.084 3.282 -1.903; H 2.091 3.281 -1.938; H 3.371 3.542 -2.792; O -0.622 0.913 -3.176; H -1.280 0.509 -2.564; H -1.006 0.868 -4.064; O -2.325 -2.863 -0.843; H -1.881 -3.247 -1.635; H -1.741 -3.120 -0.099; O 1.196 -3.168 -1.100; H 0.574 -3.207 -0.334; H 1.215 -2.215 -1.357; O 4.237 0.667 3.533; H 5.197 0.558 3.581; H 3.978 0.242 2.680; O 3.601 0.696 -1.340; H 4.328 0.387 -1.901; H 3.476 1.660 -1.557; O 0.368 3.173 -1.769; H 0.353 2.835 -0.849; H 0.011 2.436 -2.311; O -0.418 -3.335 1.186; H -0.247 -2.455 1.587; H 0.203 -3.947 1.647; O 1.632 -4.771 2.373; H 2.309 -4.305 1.827; H 1.709 -5.705 2.127"}], "run_times": ["a search by a learned potential (OrbMol-v2, with a cheap continuum), with single points and forces by B3LYP-D4 in C-PCM water in PySCF, 2 runs (24 to 30 atoms): 503 to 985 s each on 16 vCPUs (AMD EPYC).", "relaxation of the likeliest forms by B3LYP-D4 in C-PCM water, in PySCF, 3 runs (24 to 30 atoms): 724 to 3,547 s each on 16 vCPUs (AMD EPYC).", "a search by a learned potential (OrbMol-v2, with a cheap continuum), with single points by B3LYP-D4 in C-PCM water in PySCF (3 atoms): 18 s on 8 vCPUs (AMD EPYC).", "relaxation of the likeliest forms by B3LYP-D4 in C-PCM water, in PySCF (3 atoms): 17 s on 4 vCPUs (AMD EPYC).", "vibrations by B3LYP-D4 in C-PCM water, in PySCF, 2 runs (2 to 3 atoms): 5 to 7 s each on 4 vCPUs (AMD EPYC).", "def2-TZVPD single points in PySCF, in four functionals in SMD water, and in ωB97M-V also in C-PCM and a vacuum, 4 runs (2 to 18 atoms): 5 to 1,832 s each on 4 vCPUs (AMD EPYC, Intel Xeon).", "def2-TZVPD single points in PySCF, in four functionals in SMD water, and in ωB97M-V also in C-PCM and a vacuum, 8 runs (21 to 30 atoms): 786 to 2,596 s each on 8 vCPUs (AMD EPYC, Intel Xeon).", "vibrations by B3LYP-D4 in C-PCM water, in PySCF, 3 runs (24 to 27 atoms): 778 to 1,469 s each on 32 vCPUs (AMD EPYC, Intel Xeon).", "vibrations by B3LYP-D4 in C-PCM water, in PySCF, 5 runs (18 to 24 atoms): 631 to 1,079 s each on 16 vCPUs (AMD EPYC).", "a search of outer waters by a learned potential (OrbMol-v2, with a cheap continuum), 3 runs (54 to 63 atoms): 634 to 1,924 s each on 32 vCPUs (AMD EPYC, Intel Xeon).", "relaxation with outer waters by B3LYP-D4 in C-PCM water, in PySCF, 2 runs (57 to 63 atoms): 942 to 2,611 s each on 32 vCPUs (AMD EPYC).", "vibrations with outer waters by B3LYP-D4 in C-PCM water, in PySCF, 9 runs (57 to 63 atoms): 2,714 to 4,665 s each on 32 vCPUs (AMD EPYC, Intel Xeon).", "def2-TZVPD single points in PySCF, in three functionals in SMD water (63 atoms): 1,933 s on 60 vCPUs (Intel Xeon).", "relaxation of the likeliest forms by B3LYP-D4 in C-PCM water, in PySCF (21 atoms): 1,293 s on 8 vCPUs (Intel Xeon).", "def2-TZVPD single points in PySCF, in three functionals in SMD water, 2 runs (54 to 57 atoms): 1,429 to 2,150 s each on 32 vCPUs (AMD EPYC, Intel Xeon).", "relaxation with outer waters by B3LYP-D4 in C-PCM water, in PySCF (54 atoms): 1,136 s on 16 vCPUs (AMD EPYC).", "relaxation by B3LYP-D4 in C-PCM water, in PySCF (2 atoms): 17 s on 4 vCPUs (AMD EPYC).", "ωB97M-V/def2-QZVPPD single point in SMD water, in PySCF (27 atoms): 839 s on 32 vCPUs (Intel Xeon).", "ωB97M-V/def2-QZVPPD single point in SMD water, in PySCF (21 atoms): 389 s on 16 vCPUs (AMD EPYC).", "ωB97M-V/def2-QZVPPD single point in SMD water, in PySCF, 2 runs (2 to 3 atoms): 5 to 8 s each on 4 vCPUs (AMD EPYC)."]}